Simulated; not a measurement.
{"formula": "Ba2LaFe3O9", "space_group": "P-3m1", "property": "band gap and magnetic moments under pressure", "method": {"name": "r²SCAN+U (U = 2.5 eV on Fe), from cells of slightly less and more volume with the shape and atoms relaxed, at 0 K", "program": "dft", "known_error": "In our tests of r²SCAN on nine mostly stiff crystals without moments, the gap's dE/d ln V was on average 1.0 eV from the measured one and its dE/dP 7 meV per GPa, though a soft crystal's error per GPa can be many times that, and those tests say nothing of a magnet's slopes."}, "notes": ["The remaining notes are on the crystal's structure and ground state.", "In our tests on oxides, the gap in r²SCAN with a U missed measured ones by 0.5 eV on average, and was about as often too wide as too narrow.", "r²SCAN+U can choose the wrong magnetic order, or give one to a crystal that really has none."], "caution": "Some of these results are doubtful; see the notes after them.", "structure": {"cell": {"a": 5.577, "c": 6.817}, "sites": [["Ba", "2d", "1/3", "2/3", 0.3364], ["La", "1a", 0, 0, 0], ["Fe", "1b", 0, 0, 0.5], ["Fe", "2d", "1/3", "2/3", 0.8317], ["O", "3e", 0.5, 0, 0], ["O", "6i", 0.1639, 0.8361, 0.681]], "relaxed_in": "r²SCAN+U (U = 2.5 eV on Fe)", "starting_structure": "a calculated one from the Materials Project"}, "values": {"gap_slope_with_pressure_meV_per_GPa": 4.0, "gap_slope_with_log_volume_eV": -0.66, "least_direct_gap_slope_with_log_volume_eV": -0.4, "log_moment_slope_with_log_volume": 0.21, "hydrostatic_bulk_modulus_GPa": 163}, "ground_state": {"method": "r²SCAN+U", "program": "dft", "energy_above_hull_meV_per_atom": 19, "band_gap_eV": 0.16, "magnetic_order": "antiferromagnetic"}, "notes_on_the_results": {"notes": ["With 1% less and more volume (steps of 0.01 in ln V), and the shape and atoms relaxed, in the same magnetic order, the pressure changes by +1.67 and −1.59 GPa, which is a bulk modulus of 163 GPa. Each 1% of volume changes a by 0.33% and c by 0.34%.", "The r²SCAN+U gap changes by +6 meV when squeezed and by −7 meV when stretched, so dE/d ln V is −0.66 eV and dE/dP is 4.0 meV per GPa.", "The least direct gap changes by +4 meV when squeezed and by −4 meV when stretched, so its dE/d ln V is −0.40 eV and its dE/dP is 2.5 meV per GPa.", "The integral of the spin density's size, which is 0.85 μB per atom, changes by −0.21% when squeezed and by +0.21% when stretched, so d ln m/d ln V is 0.21.", "A slope of under 1 eV in the volume is within the method's error, so even its sign is unsure.", "The remaining notes are on the crystal's structure and ground state.", "In its magnetic order, a distortion shifts atoms by up to 0.05 Å, which is averaged out in the structure that is given."]}, "run_times": {"this_property": ["r²SCAN+U relaxation in a fixed cell, 5 runs (30 atoms, 144 k-points, spin-polarised): from 29 s (1 step) to 97 s (6 steps) on 16 vCPUs, summing to 5.5 min.", "r²SCAN+U single point with band energies, 3 runs (30 atoms, 144 k-points, bands at 57 k-points, spin-polarised): 54 to 77 s each on 16 vCPUs, summing to 3.2 min.", "Together these used 2.3 vCPU-hours."]}}